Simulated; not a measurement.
{"formula": "AcZnGeH", "space_group": "P3m1", "property": "band gap", "method": {"name": "HSE06, without phonons or spin–orbit coupling, but for the values that name the coupling", "program": "dft", "known_error": "In our tests on 27 semiconductors to which it gave under 1 eV, HSE06 missed the measured gap by 0.2 eV on average."}, "notes": ["The change that spin–orbit coupling makes to the gap is from HSE06 made self-consistent with it.", "In our tests on 16 gaps under 4 eV, HSE06 with the coupling was 0.2 eV narrower than measured on average, and it can be 1 eV narrower in an ionic crystal."], "structure": {"cell": {"a": 4.341, "c": 4.672}, "sites": [["Ac", "1a", 0, 0, 0], ["Zn", "1b", "1/3", "2/3", 0.4708], ["Ge", "1c", "2/3", "1/3", 0.5299], ["H", "1b", "1/3", "2/3", 0.0771]], "relaxed_in": "r²SCAN", "starting_structure": "a calculated one from the Alexandria database"}, "values": {"band_gap_eV": 0.73, "gap_type": "indirect", "valence_top_at": "A", "conduction_bottom_at": "Γ", "least_direct_gap_eV": 1.64, "least_direct_gap_at": "Γ", "band_gap_with_spin_orbit_eV": 0.66, "least_direct_gap_with_spin_orbit_eV": 1.58}, "ground_state": {"method": "r²SCAN", "program": "dft", "energy_above_hull_meV_per_atom": 0, "band_gap_eV": 0.54, "band_gap_with_spin_orbit_eV": 0.48, "magnetic_order": "none"}, "run_times": {"this_property": ["HSE06 single point with band energies (4 atoms, 180 k-points, bands at 3 k-points): 18 s on 16 vCPUs (Intel Xeon).", "HSE06 single point (4 atoms, 4×4×4 k-mesh): 5 s on 16 vCPUs (Intel Xeon).", "HSE06+SOC single point (4 atoms, 4×4×4 k-mesh): 2.1 min on 16 vCPUs (Intel Xeon).", "Together these used 39 vCPU-minutes."]}}